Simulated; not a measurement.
{"formula": "Ba3Se2S", "space_group": "Immm", "property": "band gap", "method": {"name": "HSE06, without phonons or spin–orbit coupling, but for the values that name the coupling", "program": "dft", "known_error": "In our tests on 150 semiconductors to which it gave 1 to 4 eV, HSE06 missed the measured gap by 0.3 eV on average, and was up to about 1 eV too narrow in ionic ones."}, "notes": ["The change that spin–orbit coupling makes to the gap is from HSE06 made self-consistent with it.", "In our tests on 16 gaps under 4 eV, HSE06 with the coupling was 0.2 eV narrower than measured on average, and it can be 1 eV narrower in an ionic crystal.", "Coordinates of k are in the reciprocal axes of the conventional cell."], "structure": {"cell": {"a": 4.618, "b": 6.543, "c": 13.868}, "sites": [["Ba", "2a", 0, 0, 0], ["Ba", "4i", 0, 0, 0.3387], ["Se", "4j", 0.5, 0, 0.1677], ["S", "2d", 0.5, 0, 0.5]], "relaxed_in": "r²SCAN+rVV10", "starting_structure": "a calculated one from the Alexandria database"}, "values": {"band_gap_eV": 2.86, "gap_type": "indirect", "valence_top_at": "Γ", "conduction_bottom_at": "zone-boundary point k = (0.5, 0, 0.5)", "least_direct_gap_eV": 3.07, "least_direct_gap_at": "zone-boundary point k = (0.5, 0, 0.5)", "band_gap_with_spin_orbit_eV": 2.74, "least_direct_gap_with_spin_orbit_eV": 2.93}, "ground_state": {"method": "r²SCAN+rVV10", "program": "dft", "energy_above_hull_meV_per_atom": 6, "band_gap_eV": 2.33, "magnetic_order": "none"}, "run_times": {"this_property": ["HSE06 single point with band energies (6 atoms, 48 k-points, bands at 3 k-points): 17 s on 16 vCPUs (AMD EPYC).", "r²SCAN+SOC single point with band energies (6 atoms, 24 k-points, with a search for the band edges over many further k-points): 12 s on 16 vCPUs (AMD EPYC).", "HSE06+SOC single point (6 atoms, 48 k-points): 70 s on 16 vCPUs (AMD EPYC).", "r²SCAN single point, 2 runs (6 atoms): 7 s (48 k-points) and 9 s (200 k-points) on 4 vCPUs (AMD EPYC).", "r²SCAN single point with band energies, 3 runs (6 atoms, 48 k-points): from 8 s (bands at 21 k-points) to 12 s (bands at 78 k-points) on 4 vCPUs (AMD EPYC), summing to 29 s.", "Together these used 29 vCPU-minutes."]}}